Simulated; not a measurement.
{"material": "amorphous Al₀.₇P₀.₃O₁.₈ on InAs", "family": "amorphous insulators on silicon, germanium and other cubic channels", "design": {"channel": "InAs", "host": "Al", "guest": "P", "share": 0.3, "nitrogen": 0}, "what": "one periodic stack of amorphous Al₀.₇P₀.₃O₁.₈ and InAs(001), with two interfaces", "formula": "Al45In48As40O127P19", "method": "A stack is periodic, with two abrupt interfaces on InAs(001), and has no native oxide, interlayer, hydrogen or fixed charge. Both of the channel's faces end in In. The insulator has just enough extra anions to take the electrons of the faces' cut bonds. The insulator was melted and quenched between the faces by the learned potential PET-MAD, with every mass set to 25 u, under restraints that keep the channel whole, its back bonds free of anions, the anions apart and the film unpolarised. Then r²SCAN relaxed it for up to about eight steps at one k-point, with the channel's inner planes held, and lined up the two sides by the potentials at their atoms. The insulator's edges are medians over 6 cells of the glass alone, which PET-MAD quenched and r²SCAN relaxed. They are from PBE0 with 1/ε∞ of exact exchange, in one snapshot of PET-MAD's zero-point and 300 K vibrations. The channel's edges are HSE06's at r²SCAN's lattice, with the valence edge raised as spin–orbit coupling raises r²SCAN's. The code is our DFT code, but for the channel's lattice and spin–orbit shift and the glass's ε∞, which are VASP's.", "check_against_measurements": {"summary": "This method failed its check, against internal photoemission from one group on 12 channels and photoemission from seven groups on silicon. Between channels, a change in the insulator's conduction edge over the channel's valence edge was 0.68 eV off (root mean square), where 0.5 was allowed and predicting no change gives 0.70. A change of insulator was 0.69 eV off for electrons, against 0.64, and 0.87 for holes, against 0.92. Without silica, both were about twice as far off as predicting no change. Against internal photoemission, the conduction edges of insulators other than silica lay 0.5 eV too low on silicon, on average, and 0.5 eV too high on germanium. Barriers for holes were 0.7 eV too high on average, and Al₂O₃'s and HfO₂'s on silicon 0.9 to 2.3 eV too high. Nine of the alloy channels weren't compared, SiGe among them. The channel's gap, which the barrier for electrons subtracts, is unchecked, as are the density, the permittivity and the bonds.", "properties": {}}, "caveats": ["The potential feels no long-range field, and it sets where the ions near the interface end up, and so the interface's dipole. Melting eight pairs again in r²SCAN moved their mean barriers by up to 0.7 eV, and the standard errors leave that out.", "A stack has a gap if r²SCAN gives it over 0.3 eV at its one k-point. The others are averaged in, and the mean is unsound if they are the majority.", "By our own rule, a cell is partly crystallised if its cations' strongest Bragg peak is over half a perfect crystal's. Glassy ones have 0.15 to 0.4 of it, and some lie between.", "The hybrid's gaps of these glasses can miss those of real films by about 2 eV either way. Silica's is 9.9 eV against a measured 8.9 (Afanas'ev and Stesmans, 2000)."], "against_photoemission": "This very pair wasn't compared. In the check's Al₂O₃ on InAs, the insulator's conduction edge over the channel's valence edge is 0.26 eV above one group's measured value, and the barrier for holes is 0.80 eV above what follows from that group's gap of the insulator. This design may miss by another amount.", "this_stack": {"electron_barrier_ev": 5.147, "hole_barrier_ev": 3.212, "r2scan_gap_at_one_k_point_ev": 0.011}, "mean_of_all_stacks": {"electron_barrier_ev": 4.582, "hole_barrier_ev": 3.776, "percent_with_a_gap": 80.0}, "partly_crystallised": false, "strongest_bragg_peak_of_the_cations": 0.166, "mean_atom_of_the_channel_faces": {"bonds_to_insulator_anions": 2.562, "bonds_to_insulator_cations": 0.438, "bonds_along_the_face": 0.0, "share_with_under_four_bonds": 0.0}, "largest_force_left_ev_angstrom": 0.132, "quench_ps": 13.8, "structure_from_learned_potential": {"lattice_angstrom": [[12.219, 0.0, 0.0], [0.0, 12.219, 0.0], [0.0, 0.0, 35.466]], "sites_fractional": [["In", 0.9927, 0.9978, 0.4243], ["In", 0.2128, 0.2391, 0.4237], ["In", 0.0124, 0.5617, 0.4226], ["In", 0.273, 0.7686, 0.418], ["In", 0.5148, 0.9762, 0.4405], ["In", 0.7373, 0.216, 0.4206], ["In", 0.5705, 0.5154, 0.443], ["In", 0.7348, 0.7882, 0.4266], ["As", 0.1169, 0.3968, 0.3871], ["As", 0.3761, 0.1223, 0.3948], ["As", 0.1321, 0.8912, 0.3815], ["As", 0.3866, 0.6082, 0.3888], ["As", 0.6237, 0.3739, 0.3908], ["As", 0.8795, 0.1214, 0.379], ["As", 0.6095, 0.891, 0.3797], ["As", 0.8554, 0.6453, 0.3836], ["In", 0.0051, 0.2593, 0.3434], ["In", 0.2628, 0.0139, 0.343], ["In", 0.0033, 0.7549, 0.3442], ["In", 0.2556, 0.5069, 0.3439], ["In", 0.4901, 0.2455, 0.3467], ["In", 0.7484, 0.9987, 0.3408], ["In", 0.4946, 0.7423, 0.3451], ["In", 0.7499, 0.5, 0.3442], ["As", 0.125, 0.125, 0.3015], ["As", 0.375, 0.375, 0.3015], ["As", 0.125, 0.625, 0.3015], ["As", 0.375, 0.875, 0.3015], ["As", 0.625, 0.125, 0.3015], ["As", 0.875, 0.375, 0.3015], ["As", 0.625, 0.625, 0.3015], ["As", 0.875, 0.875, 0.3015], ["In", 0.0, 0.0, 0.2584], ["In", 0.25, 0.25, 0.2584], ["In", 0.0, 0.5, 0.2584], ["In", 0.25, 0.75, 0.2584], ["In", 0.5, 0.0, 0.2584], ["In", 0.75, 0.25, 0.2584], ["In", 0.5, 0.5, 0.2584], ["In", 0.75, 0.75, 0.2584], ["As", 0.125, 0.375, 0.2153], ["As", 0.375, 0.125, 0.2153], ["As", 0.125, 0.875, 0.2153], ["As", 0.375, 0.625, 0.2153], ["As", 0.625, 0.375, 0.2153], ["As", 0.875, 0.125, 0.2153], ["As", 0.625, 0.875, 0.2153], ["As", 0.875, 0.625, 0.2153], ["In", 0.0, 0.25, 0.1723], ["In", 0.25, 0.0, 0.1723], ["In", 0.0, 0.75, 0.1723], ["In", 0.25, 0.5, 0.1723], ["In", 0.5, 0.25, 0.1723], ["In", 0.75, 0.0, 0.1723], ["In", 0.5, 0.75, 0.1723], ["In", 0.75, 0.5, 0.1723], ["As", 0.125, 0.125, 0.1292], ["As", 0.375, 0.375, 0.1292], ["As", 0.125, 0.625, 0.1292], ["As", 0.375, 0.875, 0.1292], ["As", 0.625, 0.125, 0.1292], ["As", 0.875, 0.375, 0.1292], ["As", 0.625, 0.625, 0.1292], ["As", 0.875, 0.875, 0.1292], ["In", 0.9949, 0.0059, 0.0889], ["In", 0.2488, 0.255, 0.0843], ["In", 0.0023, 0.4964, 0.087], ["In", 0.2456, 0.7562, 0.0867], ["In", 0.4976, 0.0032, 0.0826], ["In", 0.7431, 0.2579, 0.0853], ["In", 0.5038, 0.4948, 0.0855], ["In", 0.7477, 0.752, 0.0845], ["As", 0.1136, 0.3722, 0.04], ["As", 0.381, 0.1406, 0.0378], ["As", 0.1058, 0.8722, 0.049], ["As", 0.3686, 0.6192, 0.045], ["As", 0.6416, 0.3964, 0.0384], ["As", 0.8732, 0.1313, 0.0468], ["As", 0.6242, 0.8735, 0.035], ["As", 0.883, 0.6275, 0.0457], ["In", 0.9835, 0.2419, 0.9935], ["In", 0.2112, 0.0256, 0.0131], ["In", 0.9634, 0.7471, 0.9894], ["In", 0.2089, 0.5375, 0.0031], ["In", 0.5103, 0.2891, 0.995], ["In", 0.7838, 0.9909, 0.0002], ["In", 0.4799, 0.7426, 0.9982], ["In", 0.7756, 0.537, 0.9883], ["O", 0.2628, 0.0324, 0.5996], ["O", 0.2353, 0.305, 0.4785], ["O", 0.8116, 0.2746, 0.9735], ["O", 0.9841, 0.9575, 0.7675], ["O", 0.0781, 0.1898, 0.7841], ["Al", 0.5061, 0.2432, 0.9128], ["Al", 0.4447, 0.5655, 0.8518], ["O", 0.6067, 0.6976, 0.6119], ["O", 0.6759, 0.6566, 0.6905], ["Al", 0.5103, 0.7352, 0.4712], ["O", 0.7872, 0.2184, 0.8287], ["O", 0.4684, 0.5861, 0.4837], ["O", 0.0735, 0.1552, 0.4414], ["O", 0.7185, 0.5026, 0.4793], ["Al", 0.1325, 0.3364, 0.6494], ["Al", 0.3209, 0.6991, 0.8107], ["O", 0.4369, 0.3188, 0.9472], ["O", 0.3846, 0.4308, 0.7487], ["P", 0.7568, 0.2041, 0.943], ["O", 0.2741, 0.9023, 0.8699], ["P", 0.9168, 0.5303, 0.8723], ["O", 0.1308, 0.8465, 0.7351], ["Al", 0.3597, 0.0011, 0.7126], ["O", 0.6452, 0.9215, 0.5617], ["Al", 0.8726, 0.2887, 0.5092], ["O", 0.6904, 0.2329, 0.7109], ["O", 0.9185, 0.7209, 0.5825], ["O", 0.402, 0.4272, 0.8495], ["Al", 0.6019, 0.1251, 0.7359], ["P", 0.1523, 0.553, 0.5282], ["O", 0.9988, 0.0028, 0.4856], ["O", 0.7953, 0.3446, 0.6134], ["O", 0.6605, 0.0751, 0.4439], ["P", 0.5816, 0.9732, 0.6707], ["O", 0.0047, 0.7646, 0.9306], ["Al", 0.1905, 0.1502, 0.7072], ["O", 0.8734, 0.9178, 0.5857], ["Al", 0.4619, 0.8709, 0.763], ["O", 0.7889, 0.1282, 0.5788], ["P", 0.2684, 0.2245, 0.5099], ["O", 0.9966, 0.2631, 0.8565], ["Al", 0.3841, 0.5684, 0.755], ["O", 0.3543, 0.8623, 0.7266], ["O", 0.5762, 0.7959, 0.7547], ["Al", 0.4063, 0.6204, 0.5278], ["Al", 0.996, 0.0953, 0.7553], ["Al", 0.9597, 0.4249, 0.7103], ["O", 0.6709, 0.5239, 0.5827], ["Al", 0.4015, 0.1314, 0.7758], ["O", 0.1985, 0.7107, 0.6825], ["O", 0.432, 0.1367, 0.895], ["O", 0.5904, 0.2492, 0.5992], ["O", 0.3335, 0.824, 0.9824], ["O", 0.7789, 0.0817, 0.9504], ["Al", 0.6787, 0.74, 0.6529], ["O", 0.0909, 0.6441, 0.6301], ["O", 0.1638, 0.906, 0.9619], ["O", 0.7591, 0.3183, 0.7699], ["O", 0.6157, 0.8405, 0.481], ["O", 0.4767, 0.092, 0.5702], ["Al", 0.3428, 0.8736, 0.5018], ["O", 0.2978, 0.108, 0.741], ["O", 0.2696, 0.6641, 0.7623], ["Al", 0.134, 0.5744, 0.6735], ["Al", 0.7727, 0.9996, 0.5637], ["O", 0.1598, 0.9245, 0.7994], ["O", 0.0976, 0.7049, 0.4297], ["O", 0.141, 0.5035, 0.9511], ["O", 0.6484, 0.0311, 0.7004], ["O", 0.6452, 0.711, 0.9134], ["O", 0.2388, 0.7394, 0.926], ["O", 0.4819, 0.0166, 0.7531], ["Al", 0.0501, 0.7117, 0.8321], ["O", 0.9379, 0.5061, 0.9658], ["Al", 0.0041, 0.6068, 0.596], ["O", 0.8104, 0.2042, 0.4763], ["Al", 0.2851, 0.9329, 0.8232], ["P", 0.9617, 0.8469, 0.9011], ["O", 0.6058, 0.677, 0.4367], ["O", 0.9989, 0.9643, 0.9102], ["O", 0.6149, 0.1419, 0.5159], ["O", 0.4609, 0.9992, 0.6759], ["O", 0.1817, 0.2887, 0.7309], ["O", 0.1578, 0.3569, 0.8008], ["O", 0.0676, 0.6223, 0.5514], ["O", 0.1362, 0.5964, 0.4882], ["O", 0.5408, 0.5535, 0.8887], ["P", 0.7734, 0.1981, 0.7873], ["O", 0.5516, 0.379, 0.8035], ["O", 0.2299, 0.2637, 0.549], ["O", 0.8109, 0.793, 0.5184], ["O", 0.481, 0.5869, 0.5687], ["O", 0.2282, 0.821, 0.4759], ["O", 0.4243, 0.7589, 0.5151], ["Al", 0.0349, 0.9812, 0.9574], ["P", 0.9012, 0.8227, 0.6112], ["O", 0.1918, 0.7081, 0.8381], ["O", 0.028, 0.33, 0.9447], ["O", 0.4933, 0.2195, 0.7485], ["Al", 0.2671, 0.7658, 0.8788], ["O", 0.8067, 0.6998, 0.9676], ["O", 0.3558, 0.0542, 0.8161], ["O", 0.4169, 0.2382, 0.8218], ["O", 0.9005, 0.6146, 0.4757], ["O", 0.45, 0.6356, 0.719], ["O", 0.4165, 0.1801, 0.6307], ["O", 0.7967, 0.9959, 0.5137], ["O", 0.4873, 0.6431, 0.9509], ["O", 0.0051, 0.7894, 0.5053], ["P", 0.4834, 0.3391, 0.8367], ["O", 0.229, 0.8324, 0.6102], ["O", 0.843, 0.5549, 0.5353], ["O", 0.6572, 0.5243, 0.9456], ["O", 0.4202, 0.8273, 0.4455], ["P", 0.075, 0.8738, 0.7727], ["O", 0.6131, 0.0097, 0.6303], ["O", 0.3726, 0.8343, 0.801], ["Al", 0.5027, 0.3629, 0.7556], ["Al", 0.3485, 0.1429, 0.8567], ["O", 0.2755, 0.9036, 0.5457], ["Al", 0.9316, 0.3635, 0.625], ["O", 0.1115, 0.4374, 0.533], ["Al", 0.9135, 0.6959, 0.5277], ["Al", 0.1167, 0.2472, 0.8345], ["P", 0.2242, 0.7931, 0.9641], ["O", 0.6728, 0.1289, 0.7796], ["O", 0.419, 0.893, 0.596], ["Al", 0.8636, 0.2862, 0.8636], ["P", 0.582, 0.6067, 0.9249], ["O", 0.815, 0.4044, 0.709], ["O", 0.9203, 0.4951, 0.6012], ["O", 0.0121, 0.4878, 0.8994], ["P", 0.8342, 0.5178, 0.492], ["O", 0.0824, 0.1011, 0.9789], ["O", 0.4316, 0.9923, 0.4942], ["Al", 0.1118, 0.7408, 0.4775], ["O", 0.8667, 0.8816, 0.4454], ["O", 0.2055, 0.1157, 0.5031], ["O", 0.799, 0.2357, 0.9042], ["O", 0.5549, 0.3071, 0.8703], ["P", 0.7205, 0.3433, 0.7275], ["Al", 0.6713, 0.8206, 0.5259], ["O", 0.0077, 0.8421, 0.6322], ["O", 0.2579, 0.0352, 0.6787], ["Al", 0.0953, 0.3083, 0.5544], ["O", 0.9312, 0.917, 0.9843], ["O", 0.9777, 0.5879, 0.8405], ["O", 0.9033, 0.4142, 0.4856], ["O", 0.8503, 0.4327, 0.8599], ["O", 0.8449, 0.6103, 0.8933], ["O", 0.7855, 0.3376, 0.5452], ["O", 0.8084, 0.7888, 0.6367], ["P", 0.2966, 0.9165, 0.5879], ["Al", 0.2897, 0.1145, 0.6396], ["Al", 0.7257, 0.249, 0.5844], ["O", 0.9943, 0.3476, 0.6683], ["Al", 0.7953, 0.4577, 0.576], ["O", 0.0049, 0.8143, 0.8626], ["P", 0.1096, 0.3059, 0.7652], ["O", 0.1929, 0.4607, 0.6532], ["Al", 0.5749, 0.6953, 0.7214], ["Al", 0.7193, 0.096, 0.4892], ["O", 0.6353, 0.6897, 0.5424], ["P", 0.5982, 0.6247, 0.5773], ["O", 0.202, 0.217, 0.6577], ["Al", 0.1378, 0.7766, 0.6423], ["O", 0.5995, 0.8488, 0.6709], ["O", 0.3912, 0.2106, 0.5085], ["P", 0.4653, 0.2258, 0.593], ["O", 0.4275, 0.5993, 0.8027], ["O", 0.0064, 0.2334, 0.5216], ["Al", 0.2479, 0.764, 0.7269], ["O", 0.1562, 0.7112, 0.9885], ["O", 0.0037, 0.3624, 0.7523], ["O", 0.8684, 0.1481, 0.7664], ["O", 0.2166, 0.1841, 0.8581], ["P", 0.0288, 0.454, 0.9425], ["O", 0.0227, 0.5468, 0.7011], ["O", 0.271, 0.5727, 0.5395], ["O", 0.0254, 0.7672, 0.788], ["O", 0.0569, 0.1103, 0.713], ["Al", 0.786, 0.7177, 0.9195], ["Al", 0.4815, 0.1055, 0.5205], ["O", 0.6294, 0.2217, 0.9435], ["Al", 0.0657, 0.1267, 0.4902], ["O", 0.6195, 0.4154, 0.7308], ["Al", 0.5359, 0.9741, 0.5908], ["Al", 0.8982, 0.8976, 0.4942], ["O", 0.3738, 0.6844, 0.8623], ["O", 0.8353, 0.8412, 0.9011], ["O", 0.0544, 0.316, 0.6013]]}, "structure_after_r2scan": {"lattice_angstrom": [[12.219, 0.0, 0.0], [0.0, 12.219, 0.0], [0.0, 0.0, 35.466]], "sites_fractional": [["In", 0.9981, 0.9841, 0.4278], ["In", 0.2172, 0.229, 0.4271], ["In", 0.0177, 0.5514, 0.4243], ["In", 0.2796, 0.7573, 0.4211], ["In", 0.5182, 0.9639, 0.4423], ["In", 0.7445, 0.1987, 0.4247], ["In", 0.5867, 0.4936, 0.4481], ["In", 0.7396, 0.7727, 0.4316], ["As", 0.121, 0.3869, 0.3893], ["As", 0.38, 0.1146, 0.3963], ["As", 0.138, 0.8813, 0.3841], ["As", 0.3916, 0.6004, 0.3898], ["As", 0.6326, 0.3599, 0.3933], ["As", 0.8862, 0.1105, 0.3814], ["As", 0.6166, 0.8789, 0.3825], ["As", 0.8615, 0.639, 0.3856], ["In", 0.0034, 0.2562, 0.3448], ["In", 0.2601, 0.0103, 0.3445], ["In", 0.0034, 0.7539, 0.3451], ["In", 0.2543, 0.5054, 0.3452], ["In", 0.4906, 0.2428, 0.348], ["In", 0.747, 0.9967, 0.3425], ["In", 0.4926, 0.7397, 0.3459], ["In", 0.7493, 0.498, 0.3458], ["As", 0.125, 0.125, 0.3015], ["As", 0.375, 0.375, 0.3015], ["As", 0.125, 0.625, 0.3015], ["As", 0.375, 0.875, 0.3015], ["As", 0.625, 0.125, 0.3015], ["As", 0.875, 0.375, 0.3015], ["As", 0.625, 0.625, 0.3015], ["As", 0.875, 0.875, 0.3015], ["In", 0.0, 0.0, 0.2584], ["In", 0.25, 0.25, 0.2584], ["In", 0.0, 0.5, 0.2584], ["In", 0.25, 0.75, 0.2584], ["In", 0.5, 0.0, 0.2584], ["In", 0.75, 0.25, 0.2584], ["In", 0.5, 0.5, 0.2584], ["In", 0.75, 0.75, 0.2584], ["As", 0.125, 0.375, 0.2153], ["As", 0.375, 0.125, 0.2153], ["As", 0.125, 0.875, 0.2153], ["As", 0.375, 0.625, 0.2153], ["As", 0.625, 0.375, 0.2153], ["As", 0.875, 0.125, 0.2153], ["As", 0.625, 0.875, 0.2153], ["As", 0.875, 0.625, 0.2153], ["In", 0.0, 0.25, 0.1723], ["In", 0.25, 0.0, 0.1723], ["In", 0.0, 0.75, 0.1723], ["In", 0.25, 0.5, 0.1723], ["In", 0.5, 0.25, 0.1723], ["In", 0.75, 0.0, 0.1723], ["In", 0.5, 0.75, 0.1723], ["In", 0.75, 0.5, 0.1723], ["As", 0.125, 0.125, 0.1292], ["As", 0.375, 0.375, 0.1292], ["As", 0.125, 0.625, 0.1292], ["As", 0.375, 0.875, 0.1292], ["As", 0.625, 0.125, 0.1292], ["As", 0.875, 0.375, 0.1292], ["As", 0.625, 0.625, 0.1292], ["As", 0.875, 0.875, 0.1292], ["In", 0.9962, 0.0037, 0.0892], ["In", 0.2536, 0.2494, 0.084], ["In", 0.0059, 0.4925, 0.0872], ["In", 0.252, 0.749, 0.087], ["In", 0.4983, 0.0013, 0.0822], ["In", 0.7461, 0.2542, 0.0857], ["In", 0.5076, 0.4913, 0.0857], ["In", 0.7481, 0.7506, 0.0845], ["As", 0.1151, 0.3641, 0.0409], ["As", 0.385, 0.1371, 0.0362], ["As", 0.1148, 0.8718, 0.0507], ["As", 0.3707, 0.6114, 0.0453], ["As", 0.648, 0.3937, 0.0392], ["As", 0.8746, 0.1259, 0.0471], ["As", 0.6233, 0.8677, 0.0346], ["As", 0.8851, 0.6246, 0.0471], ["In", 0.9868, 0.2316, 0.994], ["In", 0.2182, 0.019, 0.0103], ["In", 0.9621, 0.7298, 0.9877], ["In", 0.2114, 0.5281, 0.0039], ["In", 0.5223, 0.2856, 0.9942], ["In", 0.7881, 0.9794, 0.0017], ["In", 0.4801, 0.734, 0.998], ["In", 0.7819, 0.5244, 0.9893], ["O", 0.2812, 0.0055, 0.6036], ["O", 0.2555, 0.2845, 0.4823], ["O", 0.8142, 0.2694, 0.9754], ["O", 0.9968, 0.9335, 0.7697], ["O", 0.0881, 0.1627, 0.7884], ["Al", 0.5152, 0.2227, 0.9138], ["Al", 0.4482, 0.5356, 0.8551], ["O", 0.6248, 0.6651, 0.6182], ["O", 0.7033, 0.6326, 0.6977], ["Al", 0.5214, 0.7135, 0.4739], ["O", 0.8026, 0.1898, 0.8312], ["O", 0.4846, 0.5644, 0.4881], ["O", 0.0834, 0.1394, 0.4458], ["O", 0.7358, 0.4841, 0.4823], ["Al", 0.1503, 0.312, 0.6528], ["Al", 0.3281, 0.6708, 0.8139], ["O", 0.4449, 0.3038, 0.9465], ["O", 0.4005, 0.4104, 0.7491], ["P", 0.7643, 0.1948, 0.9449], ["O", 0.2822, 0.8748, 0.8734], ["P", 0.919, 0.5117, 0.873], ["O", 0.1449, 0.8238, 0.7371], ["Al", 0.3727, 0.9746, 0.7169], ["O", 0.6625, 0.8944, 0.5651], ["Al", 0.8886, 0.2636, 0.5123], ["O", 0.7032, 0.1996, 0.7143], ["O", 0.9327, 0.6942, 0.5867], ["O", 0.4096, 0.3969, 0.8513], ["Al", 0.6134, 0.0949, 0.7397], ["P", 0.1705, 0.5316, 0.532], ["O", 0.0137, 0.9807, 0.4893], ["O", 0.8129, 0.3169, 0.6171], ["O", 0.6655, 0.0591, 0.4488], ["P", 0.5943, 0.9363, 0.6765], ["O", 0.0072, 0.7474, 0.9301], ["Al", 0.2053, 0.1259, 0.7112], ["O", 0.8907, 0.892, 0.589], ["Al", 0.4732, 0.8449, 0.7683], ["O", 0.8044, 0.0995, 0.584], ["P", 0.2856, 0.2009, 0.5129], ["O", 0.0092, 0.2398, 0.8622], ["Al", 0.4035, 0.547, 0.7577], ["O", 0.3676, 0.8364, 0.7314], ["O", 0.5916, 0.7761, 0.7608], ["Al", 0.4234, 0.5981, 0.5323], ["Al", 0.008, 0.0711, 0.7577], ["Al", 0.9739, 0.3969, 0.7136], ["O", 0.6866, 0.4939, 0.587], ["Al", 0.4141, 0.1051, 0.7798], ["O", 0.2134, 0.6845, 0.6858], ["O", 0.4427, 0.1133, 0.8978], ["O", 0.6086, 0.2193, 0.6048], ["O", 0.3302, 0.8153, 0.9852], ["O", 0.7952, 0.0744, 0.9529], ["Al", 0.6998, 0.709, 0.6581], ["O", 0.1045, 0.6172, 0.6339], ["O", 0.1611, 0.8923, 0.9624], ["O", 0.7692, 0.2894, 0.7728], ["O", 0.6321, 0.8103, 0.485], ["O", 0.4969, 0.064, 0.5755], ["Al", 0.3591, 0.851, 0.5044], ["O", 0.3097, 0.0809, 0.7454], ["O", 0.2848, 0.6386, 0.7646], ["Al", 0.1475, 0.5482, 0.6773], ["Al", 0.79, 0.9733, 0.5669], ["O", 0.1707, 0.8964, 0.8023], ["O", 0.1098, 0.6877, 0.4339], ["O", 0.1497, 0.4916, 0.9513], ["O", 0.6614, 0.9961, 0.7057], ["O", 0.6428, 0.6883, 0.9142], ["O", 0.2419, 0.7202, 0.9296], ["O", 0.494, 0.9903, 0.7574], ["Al", 0.0556, 0.6918, 0.8333], ["O", 0.95, 0.5019, 0.9688], ["Al", 0.0195, 0.5803, 0.5992], ["O", 0.8231, 0.1805, 0.4798], ["Al", 0.2948, 0.9054, 0.8268], ["P", 0.9624, 0.8285, 0.9005], ["O", 0.6113, 0.656, 0.4377], ["O", 0.9953, 0.9465, 0.9106], ["O", 0.6327, 0.1194, 0.5223], ["O", 0.4746, 0.9669, 0.6804], ["O", 0.197, 0.2624, 0.7361], ["O", 0.1676, 0.3296, 0.8055], ["O", 0.0839, 0.5994, 0.5551], ["O", 0.1569, 0.5767, 0.4923], ["O", 0.5406, 0.5244, 0.893], ["P", 0.7853, 0.1697, 0.79], ["O", 0.5601, 0.3523, 0.8045], ["O", 0.2469, 0.2382, 0.5522], ["O", 0.8275, 0.7693, 0.5221], ["O", 0.498, 0.5637, 0.5732], ["O", 0.2406, 0.8034, 0.4797], ["O", 0.4395, 0.7366, 0.5191], ["Al", 0.0326, 0.9681, 0.9574], ["P", 0.9168, 0.797, 0.6148], ["O", 0.1966, 0.6835, 0.8407], ["O", 0.0309, 0.3218, 0.9466], ["O", 0.5052, 0.1919, 0.7512], ["Al", 0.2716, 0.7385, 0.8818], ["O", 0.8056, 0.6849, 0.9668], ["O", 0.3682, 0.0251, 0.8198], ["O", 0.4271, 0.2096, 0.8236], ["O", 0.92, 0.59, 0.4796], ["O", 0.4758, 0.6174, 0.724], ["O", 0.4323, 0.1531, 0.6348], ["O", 0.8118, 0.9735, 0.5171], ["O", 0.4861, 0.6253, 0.9533], ["O", 0.0203, 0.7673, 0.5094], ["P", 0.4931, 0.312, 0.8377], ["O", 0.2444, 0.8059, 0.6135], ["O", 0.8595, 0.5298, 0.5389], ["O", 0.6552, 0.5064, 0.9501], ["O", 0.4302, 0.8114, 0.4507], ["P", 0.0872, 0.8494, 0.7743], ["O", 0.6287, 0.9651, 0.6358], ["O", 0.3831, 0.8059, 0.8056], ["Al", 0.5149, 0.336, 0.7562], ["Al", 0.3587, 0.1158, 0.8595], ["O", 0.2909, 0.879, 0.549], ["Al", 0.9492, 0.336, 0.6283], ["O", 0.1304, 0.4153, 0.5365], ["Al", 0.9301, 0.6724, 0.5315], ["Al", 0.126, 0.2195, 0.8386], ["P", 0.2227, 0.781, 0.966], ["O", 0.6841, 0.0999, 0.7835], ["O", 0.4345, 0.8641, 0.5991], ["Al", 0.8753, 0.2646, 0.8652], ["P", 0.5808, 0.5854, 0.9277], ["O", 0.8299, 0.3695, 0.7115], ["O", 0.937, 0.4679, 0.6046], ["O", 0.0153, 0.4772, 0.901], ["P", 0.8516, 0.4942, 0.4956], ["O", 0.0804, 0.0878, 0.9796], ["O", 0.4484, 0.9708, 0.4989], ["Al", 0.1271, 0.72, 0.4816], ["O", 0.8762, 0.8643, 0.449], ["O", 0.2228, 0.093, 0.5052], ["O", 0.8037, 0.2272, 0.9062], ["O", 0.5663, 0.2815, 0.8711], ["P", 0.7335, 0.3117, 0.7297], ["Al", 0.6879, 0.7915, 0.5297], ["O", 0.0231, 0.8156, 0.636], ["O", 0.2724, 0.0096, 0.6829], ["Al", 0.1134, 0.2859, 0.5575], ["O", 0.9338, 0.9017, 0.9862], ["O", 0.9783, 0.5723, 0.8418], ["O", 0.9174, 0.3889, 0.489], ["O", 0.8602, 0.4101, 0.8601], ["O", 0.8412, 0.5856, 0.8943], ["O", 0.8019, 0.3105, 0.5488], ["O", 0.823, 0.7665, 0.6406], ["P", 0.3121, 0.8894, 0.591], ["Al", 0.3039, 0.0882, 0.6436], ["Al", 0.7438, 0.2216, 0.5882], ["O", 0.012, 0.321, 0.6716], ["Al", 0.812, 0.4305, 0.5796], ["O", 0.0089, 0.7977, 0.8624], ["P", 0.1213, 0.2789, 0.7695], ["O", 0.21, 0.4357, 0.658], ["Al", 0.5981, 0.6849, 0.7244], ["Al", 0.7321, 0.073, 0.4931], ["O", 0.6563, 0.6637, 0.5487], ["P", 0.616, 0.5966, 0.5825], ["O", 0.2197, 0.1927, 0.662], ["Al", 0.1531, 0.7491, 0.6453], ["O", 0.6099, 0.8102, 0.6794], ["O", 0.4088, 0.1863, 0.513], ["P", 0.4862, 0.192, 0.5974], ["O", 0.4374, 0.5725, 0.8065], ["O", 0.0228, 0.2106, 0.5255], ["Al", 0.2606, 0.7392, 0.7297], ["O", 0.1529, 0.7022, 0.9915], ["O", 0.016, 0.3348, 0.756], ["O", 0.8791, 0.1197, 0.7686], ["O", 0.2265, 0.1543, 0.8614], ["P", 0.0356, 0.4454, 0.9438], ["O", 0.0373, 0.5194, 0.7054], ["O", 0.2884, 0.5506, 0.5446], ["O", 0.036, 0.7424, 0.7884], ["O", 0.071, 0.0886, 0.7161], ["Al", 0.7839, 0.6975, 0.9183], ["Al", 0.4992, 0.0817, 0.5251], ["O", 0.6361, 0.2041, 0.9464], ["Al", 0.0815, 0.1038, 0.4939], ["O", 0.6332, 0.3847, 0.732], ["Al", 0.5541, 0.9404, 0.5948], ["Al", 0.9135, 0.8751, 0.4976], ["O", 0.3751, 0.6521, 0.8663], ["O", 0.8365, 0.8193, 0.9001], ["O", 0.074, 0.2924, 0.6048]]}, "definitions": "The barrier for holes is the channel's valence edge less the insulator's, and that for electrons is the insulator's conduction edge less the channel's. By our own rule, the glass's valence edge passes over one filled level for every 20 anions, which in oxides usually puts it 0.2 to 0.7 eV under the highest, and with nitrogen can put it further. Its conduction edge passes over up to as many empty levels that are spread over fewer than ten atoms.", "run_times": ["r²SCAN and HSE06 on the channel's crystal in our DFT code (8 atoms): 52 s on 16 vCPUs (AMD EPYC).", "melt, quench and vibrations of the glass with PET-MAD, 6 runs (112 atoms): 2,508 to 2,716 s each on 4 vCPUs (AMD EPYC).", "r²SCAN relaxation of the glass in our DFT code, 6 runs (112 atoms): 93 to 296 s each on 16 vCPUs (AMD EPYC, Intel Xeon).", "levels of the glass in our DFT code, once with HSE06 and twice with dielectric-dependent PBE0, 6 runs (112 atoms): 156 to 320 s each on 16 vCPUs (AMD EPYC).", "melt and quench of the insulator on the channel with PET-MAD, 10 runs (279 atoms): 1,210 to 2,333 s each on 16 vCPUs (AMD EPYC).", "r²SCAN relaxation of the stack in our DFT code, 10 runs (279 atoms): 258 to 650 s each on 16 vCPUs (AMD EPYC, Intel Xeon)."]}